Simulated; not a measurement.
{"material": "amorphous Sc₀.₆Ti₀.₄O₁.₇ on GaN", "family": "amorphous insulators on GaN and silicon carbide", "design": {"channel": "GaN", "host": "Sc", "guest": "Ti", "share": 0.4, "nitrogen": 0}, "what": "one periodic stack of amorphous Sc₀.₆Ti₀.₄O₁.₇ and GaN(0001), with two interfaces", "formula": "Ga120Sc24Ti16H18N120O77", "method": "Quenched from the melt with the learned potential PET-MAD, and partly relaxed in r²SCAN with the channel's inner planes held. The barriers use this stack's line-up, HSE06 edges for the channel, and dielectric-dependent PBE0 edges for the vibrating glass. The channel is two mirrored halves, whose backs are capped with hydrogen and face each other across a gap.", "check_against_measurements": {"summary": "Barriers for holes were compared with 18 photoemission values from three groups, mostly of simple oxides on GaN. A change of insulator within one group's values was 0.63 eV off, against 1.03 eV for predicting no change, but among the metal oxides alone it was hardly better than predicting no change. Barriers for electrons failed the same check (1.6 eV off, no better than no change), and oxynitrides, the interface's own dipole and the other properties are unchecked.", "properties": {"barrier for holes": {"bar": "missed, with an error in a change of 0.63 eV, where 0.5 was allowed and predicting no change gives 1.03", "least_change_taken_as_resolved": "0.65 eV"}}, "failed": {"barrier for electrons": "an error in a change of 1.63 eV, against a bar of 0.50 and 1.60 for predicting no change"}}, "known_limit": "Against 12 measured cases on GaN and SiC, ten of this method's conduction edges were within about 0.8 eV, as often high as low. MgO's was about 3 eV too low, and that of an oxide of Al and Ti 1.5 eV too high. So a change in the barrier for electrons between insulators was no better than predicting none.", "caveats": ["By our own rule, a cell is partly crystallised if its cations' strongest Bragg peak is over half a perfect crystal's. Glassy ones have 0.15 to 0.4 of it, and some lie between.", "The hybrid's gaps of these glasses can miss those of real films by about 2 eV either way. Silica's is 9.9 eV against a measured 8.9 (Afanas'ev and Stesmans, 2000), and MgO's barriers on GaN are 2.3 eV for holes and 0.1 for electrons, against a measured 1.2 and 2.8 (Supardan and colleagues, 2019)."], "quench_ps": 13.8, "partly_crystallised": false, "strongest_bragg_peak_of_the_cations": 0.267, "barriers_ev": {"electrons": 1.492, "holes": 0.584}, "r2scan_gap_at_one_k_point_ev": 2.398, "largest_force_left_ev_angstrom": 0.056, "structure_from_learned_potential": {"lattice_angstrom": [[9.567, 5.524, 0.0], [-9.567, 5.524, 0.0], [0.0, 0.0, 46.023]], "sites_fractional": [["Ga", 0.9977, 0.4986, 0.6058], ["Ga", 0.1638, 0.8319, 0.6092], ["Ga", 0.996, 0.9956, 0.6093], ["Ga", 0.1606, 0.3256, 0.6109], ["Ga", 0.3315, 0.6642, 0.6096], ["Ga", 0.3322, 0.1642, 0.609], ["Ga", 0.4953, 0.4953, 0.6086], ["Ga", 0.6618, 0.8309, 0.6105], ["Ga", 0.4993, 0.9966, 0.6112], ["Ga", 0.6647, 0.3331, 0.608], ["Ga", 0.8288, 0.6632, 0.6094], ["Ga", 0.8338, 0.1657, 0.6092], ["N", 0.167, 0.667, 0.5955], ["N", 0.3339, 0.9978, 0.5963], ["N", 0.164, 0.1627, 0.5957], ["N", 0.3271, 0.4942, 0.5961], ["N", 0.4975, 0.8313, 0.5958], ["N", 0.4977, 0.3308, 0.5949], ["N", 0.6622, 0.6648, 0.596], ["N", 0.8288, 0.9962, 0.5958], ["N", 0.6646, 0.1647, 0.5962], ["N", 0.8292, 0.4988, 0.5941], ["N", 0.9955, 0.829, 0.5956], ["N", 0.9997, 0.3311, 0.5951], ["Ga", 0.1676, 0.6675, 0.553], ["Ga", 0.3341, 0.9999, 0.5536], ["Ga", 0.1664, 0.1665, 0.5533], ["Ga", 0.3321, 0.499, 0.5535], ["Ga", 0.5001, 0.8335, 0.5535], ["Ga", 0.4997, 0.3331, 0.5528], ["Ga", 0.6663, 0.6669, 0.5534], ["Ga", 0.8326, 0.9992, 0.5534], ["Ga", 0.6662, 0.166, 0.5535], ["Ga", 0.8322, 0.5001, 0.5523], ["Ga", 0.9993, 0.8328, 0.5532], ["Ga", 0.0003, 0.3323, 0.5529], ["N", 0.0, 0.5, 0.5393], ["N", 0.1667, 0.8333, 0.5393], ["N", 0.0, 0.0, 0.5393], ["N", 0.1667, 0.3333, 0.5393], ["N", 0.3333, 0.6667, 0.5393], ["N", 0.3333, 0.1667, 0.5393], ["N", 0.5, 0.5, 0.5393], ["N", 0.6667, 0.8333, 0.5393], ["N", 0.5, 0.0, 0.5393], ["N", 0.6667, 0.3333, 0.5393], ["N", 0.8333, 0.6667, 0.5393], ["N", 0.8333, 0.1667, 0.5393], ["Ga", 0.0, 0.5, 0.4968], ["Ga", 0.1667, 0.8333, 0.4968], ["Ga", 0.0, 0.0, 0.4968], ["Ga", 0.1667, 0.3333, 0.4968], ["Ga", 0.3333, 0.6667, 0.4968], ["Ga", 0.3333, 0.1667, 0.4968], ["Ga", 0.5, 0.5, 0.4968], ["Ga", 0.6667, 0.8333, 0.4968], ["Ga", 0.5, 0.0, 0.4968], ["Ga", 0.6667, 0.3333, 0.4968], ["Ga", 0.8333, 0.6667, 0.4968], ["Ga", 0.8333, 0.1667, 0.4968], ["N", 0.1667, 0.6667, 0.4829], ["N", 0.3333, 1.0, 0.4829], ["N", 0.1667, 0.1667, 0.4829], ["N", 0.3333, 0.5, 0.4829], ["N", 0.5, 0.8333, 0.4829], ["N", 0.5, 0.3333, 0.4829], ["N", 0.6667, 0.6667, 0.4829], ["N", 0.8333, 1.0, 0.4829], ["N", 0.6667, 0.1667, 0.4829], ["N", 0.8333, 0.5, 0.4829], ["N", 0.0, 0.8333, 0.4829], ["N", 1.0, 0.3333, 0.4829], ["Ga", 0.1667, 0.6667, 0.4403], ["Ga", 0.3333, 1.0, 0.4403], ["Ga", 0.1667, 0.1667, 0.4403], ["Ga", 0.3333, 0.5, 0.4403], ["Ga", 0.5, 0.8333, 0.4403], ["Ga", 0.5, 0.3333, 0.4403], ["Ga", 0.6667, 0.6667, 0.4403], ["Ga", 0.8333, 1.0, 0.4403], ["Ga", 0.6667, 0.1667, 0.4403], ["Ga", 0.8333, 0.5, 0.4403], ["Ga", 0.0, 0.8333, 0.4403], ["Ga", 1.0, 0.3333, 0.4403], ["N", 0.0, 0.5, 0.4264], ["N", 0.1667, 0.8333, 0.4264], ["N", 0.0, 0.0, 0.4264], ["N", 0.1667, 0.3333, 0.4264], ["N", 0.3333, 0.6667, 0.4264], ["N", 0.3333, 0.1667, 0.4264], ["N", 0.5, 0.5, 0.4264], ["N", 0.6667, 0.8333, 0.4264], ["N", 0.5, 0.0, 0.4264], ["N", 0.6667, 0.3333, 0.4264], ["N", 0.8333, 0.6667, 0.4264], ["N", 0.8333, 0.1667, 0.4264], ["Ga", 0.0, 0.5, 0.3839], ["Ga", 0.1667, 0.8333, 0.3839], ["Ga", 0.0, 0.0, 0.3839], ["Ga", 0.1667, 0.3333, 0.3839], ["Ga", 0.3333, 0.6667, 0.3839], ["Ga", 0.3333, 0.1667, 0.3839], ["Ga", 0.5, 0.5, 0.3839], ["Ga", 0.6667, 0.8333, 0.3839], ["Ga", 0.5, 0.0, 0.3839], ["Ga", 0.6667, 0.3333, 0.3839], ["Ga", 0.8333, 0.6667, 0.3839], ["Ga", 0.8333, 0.1667, 0.3839], ["N", 0.1667, 0.6667, 0.37], ["N", 0.3333, 1.0, 0.37], ["N", 0.1667, 0.1667, 0.37], ["N", 0.3333, 0.5, 0.37], ["N", 0.5, 0.8333, 0.37], ["N", 0.5, 0.3333, 0.37], ["N", 0.6667, 0.6667, 0.37], ["N", 0.8333, 1.0, 0.37], ["N", 0.6667, 0.1667, 0.37], ["N", 0.8333, 0.5, 0.37], ["N", 0.0, 0.8333, 0.37], ["N", 1.0, 0.3333, 0.37], ["H", 0.3333, 1.0, 0.3478], ["H", 0.1667, 0.1667, 0.3478], ["H", 0.3333, 0.5, 0.3478], ["H", 0.5, 0.8333, 0.3478], ["H", 0.6667, 0.6667, 0.3478], ["H", 0.6667, 0.1667, 0.3478], ["H", 0.8333, 0.5, 0.3478], ["H", 0.0, 0.8333, 0.3478], ["H", 1.0, 0.3333, 0.3478], ["Ga", 0.9998, 0.4977, 1.0], ["Ga", 0.1678, 0.8357, 0.9984], ["Ga", 0.0021, 0.0032, 0.0], ["Ga", 0.1649, 0.3321, 0.0013], ["Ga", 0.3319, 0.6677, 0.0073], ["Ga", 0.3345, 0.1669, 0.9993], ["Ga", 0.5009, 0.5005, 0.0012], ["Ga", 0.6687, 0.835, 0.0], ["Ga", 0.4977, 0.0019, 0.9977], ["Ga", 0.6641, 0.3317, 0.9994], ["Ga", 0.8344, 0.6682, 0.998], ["Ga", 0.8348, 0.168, 0.0012], ["N", 0.165, 0.6678, 0.0144], ["N", 0.333, 0.0003, 0.0136], ["N", 0.1689, 0.1673, 0.0142], ["N", 0.3329, 0.5006, 0.0143], ["N", 0.5006, 0.8357, 0.0131], ["N", 0.4996, 0.3327, 0.0144], ["N", 0.6674, 0.667, 0.0138], ["N", 0.8347, 0.0016, 0.0145], ["N", 0.6649, 0.1657, 0.0136], ["N", 0.8323, 0.5003, 0.0124], ["N", 0.0012, 0.8341, 0.0133], ["N", 0.0005, 0.3342, 0.0154], ["Ga", 0.1646, 0.6671, 0.0571], ["Ga", 0.3334, 0.0001, 0.0558], ["Ga", 0.1671, 0.166, 0.0564], ["Ga", 0.3333, 0.4984, 0.0574], ["Ga", 0.5023, 0.8361, 0.0567], ["Ga", 0.4999, 0.3324, 0.0564], ["Ga", 0.6676, 0.6669, 0.0562], ["Ga", 0.8342, 0.0007, 0.0565], ["Ga", 0.6663, 0.1667, 0.056], ["Ga", 0.8327, 0.5001, 0.0556], ["Ga", 0.0001, 0.8333, 0.0558], ["Ga", 0.9998, 0.3334, 0.0569], ["N", 0.0, 0.5, 0.0703], ["N", 0.1667, 0.8333, 0.0703], ["N", 0.0, 0.0, 0.0703], ["N", 0.1667, 0.3333, 0.0703], ["N", 0.3333, 0.6667, 0.0703], ["N", 0.3333, 0.1667, 0.0703], ["N", 0.5, 0.5, 0.0703], ["N", 0.6667, 0.8333, 0.0703], ["N", 0.5, 0.0, 0.0703], ["N", 0.6667, 0.3333, 0.0703], ["N", 0.8333, 0.6667, 0.0703], ["N", 0.8333, 0.1667, 0.0703], ["Ga", 0.0, 0.5, 0.1129], ["Ga", 0.1667, 0.8333, 0.1129], ["Ga", 0.0, 0.0, 0.1129], ["Ga", 0.1667, 0.3333, 0.1129], ["Ga", 0.3333, 0.6667, 0.1129], ["Ga", 0.3333, 0.1667, 0.1129], ["Ga", 0.5, 0.5, 0.1129], ["Ga", 0.6667, 0.8333, 0.1129], ["Ga", 0.5, 0.0, 0.1129], ["Ga", 0.6667, 0.3333, 0.1129], ["Ga", 0.8333, 0.6667, 0.1129], ["Ga", 0.8333, 0.1667, 0.1129], ["N", 0.1667, 0.6667, 0.1268], ["N", 0.3333, 1.0, 0.1268], ["N", 0.1667, 0.1667, 0.1268], ["N", 0.3333, 0.5, 0.1268], ["N", 0.5, 0.8333, 0.1268], ["N", 0.5, 0.3333, 0.1268], ["N", 0.6667, 0.6667, 0.1268], ["N", 0.8333, 1.0, 0.1268], ["N", 0.6667, 0.1667, 0.1268], ["N", 0.8333, 0.5, 0.1268], ["N", 0.0, 0.8333, 0.1268], ["N", 1.0, 0.3333, 0.1268], ["Ga", 0.1667, 0.6667, 0.1693], ["Ga", 0.3333, 1.0, 0.1693], ["Ga", 0.1667, 0.1667, 0.1693], ["Ga", 0.3333, 0.5, 0.1693], ["Ga", 0.5, 0.8333, 0.1693], ["Ga", 0.5, 0.3333, 0.1693], ["Ga", 0.6667, 0.6667, 0.1693], ["Ga", 0.8333, 1.0, 0.1693], ["Ga", 0.6667, 0.1667, 0.1693], ["Ga", 0.8333, 0.5, 0.1693], ["Ga", 0.0, 0.8333, 0.1693], ["Ga", 1.0, 0.3333, 0.1693], ["N", 0.0, 0.5, 0.1832], ["N", 0.1667, 0.8333, 0.1832], ["N", 0.0, 0.0, 0.1832], ["N", 0.1667, 0.3333, 0.1832], ["N", 0.3333, 0.6667, 0.1832], ["N", 0.3333, 0.1667, 0.1832], ["N", 0.5, 0.5, 0.1832], ["N", 0.6667, 0.8333, 0.1832], ["N", 0.5, 0.0, 0.1832], ["N", 0.6667, 0.3333, 0.1832], ["N", 0.8333, 0.6667, 0.1832], ["N", 0.8333, 0.1667, 0.1832], ["Ga", 0.0, 0.5, 0.2257], ["Ga", 0.1667, 0.8333, 0.2257], ["Ga", 0.0, 0.0, 0.2257], ["Ga", 0.1667, 0.3333, 0.2257], ["Ga", 0.3333, 0.6667, 0.2257], ["Ga", 0.3333, 0.1667, 0.2257], ["Ga", 0.5, 0.5, 0.2257], ["Ga", 0.6667, 0.8333, 0.2257], ["Ga", 0.5, 0.0, 0.2257], ["Ga", 0.6667, 0.3333, 0.2257], ["Ga", 0.8333, 0.6667, 0.2257], ["Ga", 0.8333, 0.1667, 0.2257], ["N", 0.1667, 0.6667, 0.2396], ["N", 0.3333, 1.0, 0.2396], ["N", 0.1667, 0.1667, 0.2396], ["N", 0.3333, 0.5, 0.2396], ["N", 0.5, 0.8333, 0.2396], ["N", 0.5, 0.3333, 0.2396], ["N", 0.6667, 0.6667, 0.2396], ["N", 0.8333, 1.0, 0.2396], ["N", 0.6667, 0.1667, 0.2396], ["N", 0.8333, 0.5, 0.2396], ["N", 0.0, 0.8333, 0.2396], ["N", 1.0, 0.3333, 0.2396], ["H", 0.3333, 1.0, 0.2618], ["H", 0.1667, 0.1667, 0.2618], ["H", 0.3333, 0.5, 0.2618], ["H", 0.5, 0.8333, 0.2618], ["H", 0.6667, 0.6667, 0.2618], ["H", 0.6667, 0.1667, 0.2618], ["H", 0.8333, 0.5, 0.2618], ["H", 0.0, 0.8333, 0.2618], ["H", 1.0, 0.3333, 0.2618], ["Sc", 0.33, 0.9786, 0.9293], ["Ti", 0.0151, 0.5095, 0.7202], ["O", 0.0007, 0.0061, 0.9593], ["Ti", 0.1395, 0.8166, 0.6863], ["O", 0.1219, 0.9581, 0.7034], ["O", 0.092, 0.4887, 0.9103], ["O", 0.0165, 0.8597, 0.7709], ["O", 0.4874, 0.948, 0.8348], ["Ti", 0.8485, 0.5027, 0.6676], ["Ti", 0.0798, 0.2995, 0.7655], ["O", 0.2945, 0.8145, 0.6975], ["O", 0.1467, 0.6496, 0.7425], ["O", 0.8387, 0.2796, 0.9109], ["O", 0.4864, 0.4809, 0.6491], ["O", 0.8041, 0.9526, 0.7512], ["O", 0.6585, 0.8231, 0.6515], ["Sc", 0.0952, 0.6626, 0.9303], ["O", 0.8377, 0.1662, 0.6492], ["O", 0.2241, 0.7918, 0.7915], ["O", 0.4653, 0.3034, 0.753], ["Sc", 0.7597, 0.4193, 0.839], ["O", 0.5398, 0.605, 0.7591], ["O", 0.5345, 0.0985, 0.9028], ["Ti", 0.4594, 0.2934, 0.7946], ["Ti", 0.498, 0.3533, 0.9408], ["O", 0.4677, 0.2475, 0.8546], ["O", 0.1558, 0.4215, 0.7958], ["O", 0.2567, 0.8024, 0.9066], ["O", 0.6906, 0.5309, 0.8596], ["O", 0.431, 0.7544, 0.7766], ["Sc", 0.2401, 0.1097, 0.8692], ["O", 0.9922, 0.0005, 0.6491], ["Ti", 0.3598, 0.7942, 0.8158], ["O", 0.3404, 0.1804, 0.649], ["Ti", 0.4932, 0.1666, 0.7353], ["Sc", 0.8309, 0.9779, 0.6749], ["O", 0.8422, 0.1936, 0.9616], ["O", 0.1863, 0.8284, 0.9592], ["O", 0.9391, 0.4832, 0.861], ["O", 0.2752, 0.4433, 0.7492], ["O", 0.3322, 0.6131, 0.8215], ["Sc", 0.1597, 0.1247, 0.6749], ["O", 0.7556, 0.0889, 0.6985], ["O", 0.0242, 0.4971, 0.9608], ["O", 0.6339, 0.3137, 0.9587], ["O", 0.4054, 0.423, 0.8022], ["Ti", 0.5248, 0.0991, 0.8622], ["O", 0.0483, 0.2337, 0.9115], ["Sc", 0.4496, 0.456, 0.7285], ["O", 0.8861, 0.508, 0.7479], ["Ti", 0.1582, 0.8165, 0.8718], ["O", 0.6907, 0.8444, 0.9608], ["O", 0.0077, 0.1206, 0.7004], ["O", 0.662, 0.339, 0.6493], ["O", 0.997, 0.699, 0.8968], ["Ti", 0.5074, 0.403, 0.8776], ["O", 0.1355, 0.4837, 0.693], ["O", 0.8464, 0.6954, 0.958], ["Sc", 0.1631, 0.1639, 0.9333], ["Ti", 0.0069, 0.3261, 0.9402], ["Sc", 0.6694, 0.1707, 0.6724], ["O", 0.3364, 0.1722, 0.9587], ["O", 0.6998, 0.2274, 0.8517], ["Ti", 0.9765, 0.3688, 0.8835], ["O", 0.4975, 0.0119, 0.9581], ["O", 0.6265, 0.4707, 0.9125], ["O", 0.3456, 0.6615, 0.6496], ["O", 0.8399, 0.3635, 0.6923], ["O", 0.8027, 0.6346, 0.6496], ["O", 0.3705, 0.2859, 0.9081], ["O", 0.5217, 0.9927, 0.6515], ["O", 0.7736, 0.8106, 0.7026], ["O", 0.655, 0.1882, 0.7508], ["Sc", 0.3018, 0.4906, 0.6731], ["O", 0.9708, 0.4966, 0.6449], ["Sc", 0.67, 0.1697, 0.9369], ["O", 0.6442, 0.3494, 0.8009], ["O", 0.9311, 0.5201, 0.8048], ["Sc", 0.3455, 0.8205, 0.7441], ["Sc", 0.4629, 0.8214, 0.6781], ["O", 0.1778, 0.1763, 0.8339], ["Sc", 0.0296, 0.6847, 0.774], ["O", 0.3585, 0.0039, 0.7446], ["Sc", 0.7968, 0.64, 0.8953], ["Sc", 0.9821, 0.2836, 0.6836], ["Sc", 0.7887, 0.1186, 0.7415], ["Sc", 0.9927, 0.9737, 0.739], ["O", 0.1565, 0.8435, 0.6487], ["O", 0.0921, 0.1411, 0.767], ["O", 0.1746, 0.0191, 0.9089], ["Ti", 0.8378, 0.8473, 0.9439], ["O", 0.9823, 0.3177, 0.7311], ["O", 0.6117, 0.4727, 0.6974], ["O", 0.3389, 0.1156, 0.7988], ["O", 0.5278, 0.8745, 0.7218], ["O", 0.5123, 0.1885, 0.6955], ["Ti", 0.4855, 0.3271, 0.6729], ["Sc", 0.8014, 0.356, 0.7764], ["Sc", 0.6527, 0.6515, 0.6746], ["O", 0.1461, 0.3147, 0.9618], ["O", 0.2027, 0.7212, 0.846], ["Sc", 0.1346, 0.0147, 0.806], ["O", 0.3991, 0.4627, 0.8652], ["O", 0.0857, 0.3703, 0.8524], ["Ti", 0.3728, 0.5602, 0.7815], ["O", 0.3247, 0.9905, 0.8682], ["O", 0.4817, 0.4761, 0.9619], ["O", 0.1502, 0.3115, 0.6519], ["O", 0.8939, 0.2373, 0.7794], ["O", 0.3332, 0.3175, 0.6946], ["Sc", 0.2552, 0.3816, 0.8347], ["O", 0.0949, 0.91, 0.8458], ["Sc", 0.6321, 0.7849, 0.7357], ["O", 0.4764, 0.6252, 0.6991], ["O", 0.8065, 0.8143, 0.9063], ["O", 0.9832, 0.6376, 0.6947], ["Sc", 0.0914, 0.5262, 0.8287]]}, "structure_after_r2scan": {"lattice_angstrom": [[9.567, 5.524, 0.0], [-9.567, 5.524, 0.0], [0.0, 0.0, 46.023]], "sites_fractional": [["Ga", 0.9999, 0.5008, 0.6058], ["Ga", 0.1658, 0.8348, 0.6089], ["Ga", 0.9984, 0.9987, 0.6093], ["Ga", 0.1632, 0.3292, 0.6107], ["Ga", 0.3341, 0.6674, 0.6094], ["Ga", 0.3343, 0.1672, 0.6092], ["Ga", 0.4974, 0.4981, 0.6086], ["Ga", 0.664, 0.834, 0.6104], ["Ga", 0.5017, 0.9999, 0.611], ["Ga", 0.6667, 0.3362, 0.6081], ["Ga", 0.8311, 0.6661, 0.609], ["Ga", 0.8359, 0.1687, 0.6091], ["N", 0.1687, 0.6694, 0.5954], ["N", 0.3359, 0.0008, 0.5962], ["N", 0.1664, 0.1657, 0.5957], ["N", 0.3295, 0.4973, 0.596], ["N", 0.4998, 0.8344, 0.5957], ["N", 0.4997, 0.3336, 0.5949], ["N", 0.6643, 0.6675, 0.596], ["N", 0.8311, 0.9991, 0.5957], ["N", 0.6669, 0.168, 0.5961], ["N", 0.8317, 0.5014, 0.5941], ["N", 0.9976, 0.832, 0.5955], ["N", 0.0018, 0.3335, 0.5949], ["Ga", 0.1678, 0.6678, 0.553], ["Ga", 0.3344, 0.0004, 0.5536], ["Ga", 0.1667, 0.1669, 0.5534], ["Ga", 0.3323, 0.4992, 0.5535], ["Ga", 0.5004, 0.8339, 0.5535], ["Ga", 0.4999, 0.3334, 0.5529], ["Ga", 0.6665, 0.6672, 0.5535], ["Ga", 0.8328, 0.9995, 0.5535], ["Ga", 0.6665, 0.1664, 0.5536], ["Ga", 0.8325, 0.5003, 0.5524], ["Ga", 0.9995, 0.8332, 0.5532], ["Ga", 0.0006, 0.3326, 0.5529], ["N", 0.0, 0.5, 0.5393], ["N", 0.1667, 0.8333, 0.5393], ["N", 0.0, 0.0, 0.5393], ["N", 0.1667, 0.3333, 0.5393], ["N", 0.3333, 0.6667, 0.5393], ["N", 0.3333, 0.1667, 0.5393], ["N", 0.5, 0.5, 0.5393], ["N", 0.6667, 0.8333, 0.5393], ["N", 0.5, 0.0, 0.5393], ["N", 0.6667, 0.3333, 0.5393], ["N", 0.8333, 0.6667, 0.5393], ["N", 0.8333, 0.1667, 0.5393], ["Ga", 0.0, 0.5, 0.4968], ["Ga", 0.1667, 0.8333, 0.4968], ["Ga", 0.0, 0.0, 0.4968], ["Ga", 0.1667, 0.3333, 0.4968], ["Ga", 0.3333, 0.6667, 0.4968], ["Ga", 0.3333, 0.1667, 0.4968], ["Ga", 0.5, 0.5, 0.4968], ["Ga", 0.6667, 0.8333, 0.4968], ["Ga", 0.5, 0.0, 0.4968], ["Ga", 0.6667, 0.3333, 0.4968], ["Ga", 0.8333, 0.6667, 0.4968], ["Ga", 0.8333, 0.1667, 0.4968], ["N", 0.1667, 0.6667, 0.4829], ["N", 0.3333, 1.0, 0.4829], ["N", 0.1667, 0.1667, 0.4829], ["N", 0.3333, 0.5, 0.4829], ["N", 0.5, 0.8333, 0.4829], ["N", 0.5, 0.3333, 0.4829], ["N", 0.6667, 0.6667, 0.4829], ["N", 0.8333, 1.0, 0.4829], ["N", 0.6667, 0.1667, 0.4829], ["N", 0.8333, 0.5, 0.4829], ["N", 0.0, 0.8333, 0.4829], ["N", 1.0, 0.3333, 0.4829], ["Ga", 0.1667, 0.6667, 0.4403], ["Ga", 0.3333, 1.0, 0.4403], ["Ga", 0.1667, 0.1667, 0.4403], ["Ga", 0.3333, 0.5, 0.4403], ["Ga", 0.5, 0.8333, 0.4403], ["Ga", 0.5, 0.3333, 0.4403], ["Ga", 0.6667, 0.6667, 0.4403], ["Ga", 0.8333, 1.0, 0.4403], ["Ga", 0.6667, 0.1667, 0.4403], ["Ga", 0.8333, 0.5, 0.4403], ["Ga", 0.0, 0.8333, 0.4403], ["Ga", 1.0, 0.3333, 0.4403], ["N", 0.0, 0.5, 0.4264], ["N", 0.1667, 0.8333, 0.4264], ["N", 0.0, 0.0, 0.4264], ["N", 0.1667, 0.3333, 0.4264], ["N", 0.3333, 0.6667, 0.4264], ["N", 0.3333, 0.1667, 0.4264], ["N", 0.5, 0.5, 0.4264], ["N", 0.6667, 0.8333, 0.4264], ["N", 0.5, 0.0, 0.4264], ["N", 0.6667, 0.3333, 0.4264], ["N", 0.8333, 0.6667, 0.4264], ["N", 0.8333, 0.1667, 0.4264], ["Ga", 0.0, 0.5, 0.3839], ["Ga", 0.1667, 0.8333, 0.3839], ["Ga", 0.0, 0.0, 0.3839], ["Ga", 0.1667, 0.3333, 0.3839], ["Ga", 0.3333, 0.6667, 0.3839], ["Ga", 0.3333, 0.1667, 0.3839], ["Ga", 0.5, 0.5, 0.3839], ["Ga", 0.6667, 0.8333, 0.3839], ["Ga", 0.5, 0.0, 0.3839], ["Ga", 0.6667, 0.3333, 0.3839], ["Ga", 0.8333, 0.6667, 0.3839], ["Ga", 0.8333, 0.1667, 0.3839], ["N", 0.1667, 0.6667, 0.37], ["N", 0.3333, 1.0, 0.37], ["N", 0.1667, 0.1667, 0.37], ["N", 0.3333, 0.5, 0.37], ["N", 0.5, 0.8333, 0.37], ["N", 0.5, 0.3333, 0.37], ["N", 0.6667, 0.6667, 0.37], ["N", 0.8333, 1.0, 0.37], ["N", 0.6667, 0.1667, 0.37], ["N", 0.8333, 0.5, 0.37], ["N", 0.0, 0.8333, 0.37], ["N", 1.0, 0.3333, 0.37], ["H", 0.3333, 1.0, 0.3478], ["H", 0.1667, 0.1667, 0.3478], ["H", 0.3333, 0.5, 0.3478], ["H", 0.5, 0.8333, 0.3478], ["H", 0.6667, 0.6667, 0.3478], ["H", 0.6667, 0.1667, 0.3478], ["H", 0.8333, 0.5, 0.3478], ["H", 0.0, 0.8333, 0.3478], ["H", 1.0, 0.3333, 0.3478], ["Ga", 0.9993, 0.4969, 0.001], ["Ga", 0.1686, 0.8364, 0.9982], ["Ga", 0.0021, 0.0028, 0.0001], ["Ga", 0.1649, 0.3314, 0.0016], ["Ga", 0.3323, 0.6677, 0.0069], ["Ga", 0.3345, 0.167, 0.9997], ["Ga", 0.501, 0.5005, 0.0013], ["Ga", 0.6694, 0.8347, 0.9999], ["Ga", 0.4977, 0.0018, 0.9974], ["Ga", 0.6639, 0.3316, 0.9996], ["Ga", 0.835, 0.6684, 0.9981], ["Ga", 0.8346, 0.1673, 0.0017], ["N", 0.1654, 0.6678, 0.0144], ["N", 0.3338, 0.0005, 0.0136], ["N", 0.1686, 0.1667, 0.0145], ["N", 0.3329, 0.5005, 0.0144], ["N", 0.5012, 0.8356, 0.013], ["N", 0.4999, 0.3331, 0.0147], ["N", 0.6682, 0.667, 0.0139], ["N", 0.8349, 0.0011, 0.0146], ["N", 0.6649, 0.1656, 0.0138], ["N", 0.8321, 0.5003, 0.0127], ["N", 0.0016, 0.8341, 0.0134], ["N", 0.0007, 0.3335, 0.0158], ["Ga", 0.1648, 0.6673, 0.057], ["Ga", 0.3334, 0.0001, 0.0557], ["Ga", 0.167, 0.1658, 0.0565], ["Ga", 0.3332, 0.4986, 0.0573], ["Ga", 0.5023, 0.8362, 0.0565], ["Ga", 0.4999, 0.3325, 0.0565], ["Ga", 0.6678, 0.6669, 0.0561], ["Ga", 0.8343, 0.0005, 0.0565], ["Ga", 0.666, 0.1666, 0.056], ["Ga", 0.8324, 0.5002, 0.0557], ["Ga", 0.0002, 0.8334, 0.0556], ["Ga", 0.9998, 0.3332, 0.0571], ["N", 0.0, 0.5, 0.0703], ["N", 0.1667, 0.8333, 0.0703], ["N", 0.0, 0.0, 0.0703], ["N", 0.1667, 0.3333, 0.0703], ["N", 0.3333, 0.6667, 0.0703], ["N", 0.3333, 0.1667, 0.0703], ["N", 0.5, 0.5, 0.0703], ["N", 0.6667, 0.8333, 0.0703], ["N", 0.5, 0.0, 0.0703], ["N", 0.6667, 0.3333, 0.0703], ["N", 0.8333, 0.6667, 0.0703], ["N", 0.8333, 0.1667, 0.0703], ["Ga", 0.0, 0.5, 0.1129], ["Ga", 0.1667, 0.8333, 0.1129], ["Ga", 0.0, 0.0, 0.1129], ["Ga", 0.1667, 0.3333, 0.1129], ["Ga", 0.3333, 0.6667, 0.1129], ["Ga", 0.3333, 0.1667, 0.1129], ["Ga", 0.5, 0.5, 0.1129], ["Ga", 0.6667, 0.8333, 0.1129], ["Ga", 0.5, 0.0, 0.1129], ["Ga", 0.6667, 0.3333, 0.1129], ["Ga", 0.8333, 0.6667, 0.1129], ["Ga", 0.8333, 0.1667, 0.1129], ["N", 0.1667, 0.6667, 0.1268], ["N", 0.3333, 1.0, 0.1268], ["N", 0.1667, 0.1667, 0.1268], ["N", 0.3333, 0.5, 0.1268], ["N", 0.5, 0.8333, 0.1268], ["N", 0.5, 0.3333, 0.1268], ["N", 0.6667, 0.6667, 0.1268], ["N", 0.8333, 1.0, 0.1268], ["N", 0.6667, 0.1667, 0.1268], ["N", 0.8333, 0.5, 0.1268], ["N", 0.0, 0.8333, 0.1268], ["N", 1.0, 0.3333, 0.1268], ["Ga", 0.1667, 0.6667, 0.1693], ["Ga", 0.3333, 1.0, 0.1693], ["Ga", 0.1667, 0.1667, 0.1693], ["Ga", 0.3333, 0.5, 0.1693], ["Ga", 0.5, 0.8333, 0.1693], ["Ga", 0.5, 0.3333, 0.1693], ["Ga", 0.6667, 0.6667, 0.1693], ["Ga", 0.8333, 1.0, 0.1693], ["Ga", 0.6667, 0.1667, 0.1693], ["Ga", 0.8333, 0.5, 0.1693], ["Ga", 0.0, 0.8333, 0.1693], ["Ga", 1.0, 0.3333, 0.1693], ["N", 0.0, 0.5, 0.1832], ["N", 0.1667, 0.8333, 0.1832], ["N", 0.0, 0.0, 0.1832], ["N", 0.1667, 0.3333, 0.1832], ["N", 0.3333, 0.6667, 0.1832], ["N", 0.3333, 0.1667, 0.1832], ["N", 0.5, 0.5, 0.1832], ["N", 0.6667, 0.8333, 0.1832], ["N", 0.5, 0.0, 0.1832], ["N", 0.6667, 0.3333, 0.1832], ["N", 0.8333, 0.6667, 0.1832], ["N", 0.8333, 0.1667, 0.1832], ["Ga", 0.0, 0.5, 0.2257], ["Ga", 0.1667, 0.8333, 0.2257], ["Ga", 0.0, 0.0, 0.2257], ["Ga", 0.1667, 0.3333, 0.2257], ["Ga", 0.3333, 0.6667, 0.2257], ["Ga", 0.3333, 0.1667, 0.2257], ["Ga", 0.5, 0.5, 0.2257], ["Ga", 0.6667, 0.8333, 0.2257], ["Ga", 0.5, 0.0, 0.2257], ["Ga", 0.6667, 0.3333, 0.2257], ["Ga", 0.8333, 0.6667, 0.2257], ["Ga", 0.8333, 0.1667, 0.2257], ["N", 0.1667, 0.6667, 0.2396], ["N", 0.3333, 1.0, 0.2396], ["N", 0.1667, 0.1667, 0.2396], ["N", 0.3333, 0.5, 0.2396], ["N", 0.5, 0.8333, 0.2396], ["N", 0.5, 0.3333, 0.2396], ["N", 0.6667, 0.6667, 0.2396], ["N", 0.8333, 1.0, 0.2396], ["N", 0.6667, 0.1667, 0.2396], ["N", 0.8333, 0.5, 0.2396], ["N", 0.0, 0.8333, 0.2396], ["N", 1.0, 0.3333, 0.2396], ["H", 0.3333, 1.0, 0.2618], ["H", 0.1667, 0.1667, 0.2618], ["H", 0.3333, 0.5, 0.2618], ["H", 0.5, 0.8333, 0.2618], ["H", 0.6667, 0.6667, 0.2618], ["H", 0.6667, 0.1667, 0.2618], ["H", 0.8333, 0.5, 0.2618], ["H", 0.0, 0.8333, 0.2618], ["H", 1.0, 0.3333, 0.2618], ["Sc", 0.3347, 0.9729, 0.9267], ["Ti", 0.0232, 0.5213, 0.72], ["O", 0.0017, 0.0056, 0.9597], ["Ti", 0.1451, 0.8256, 0.6858], ["O", 0.1268, 0.9669, 0.7028], ["O", 0.1003, 0.4866, 0.912], ["O", 0.028, 0.8694, 0.7711], ["O", 0.4818, 0.9499, 0.8349], ["Ti", 0.8558, 0.5096, 0.667], ["Ti", 0.0926, 0.3136, 0.7634], ["O", 0.2995, 0.8207, 0.6964], ["O", 0.1535, 0.6612, 0.7436], ["O", 0.8462, 0.2819, 0.9116], ["O", 0.4918, 0.4882, 0.6489], ["O", 0.8126, 0.9611, 0.7504], ["O", 0.6625, 0.8299, 0.6512], ["Sc", 0.092, 0.6569, 0.9322], ["O", 0.8427, 0.1735, 0.649], ["O", 0.2209, 0.8188, 0.7958], ["O", 0.4808, 0.3168, 0.7511], ["Sc", 0.7766, 0.4211, 0.8397], ["O", 0.5461, 0.6184, 0.7591], ["O", 0.5454, 0.1063, 0.9037], ["Ti", 0.4779, 0.3063, 0.7923], ["Ti", 0.4972, 0.353, 0.9417], ["O", 0.4594, 0.2297, 0.8576], ["O", 0.1672, 0.4179, 0.7967], ["O", 0.2562, 0.7833, 0.9087], ["O", 0.6954, 0.519, 0.8608], ["O", 0.4199, 0.7605, 0.7767], ["Sc", 0.2356, 0.0902, 0.8704], ["O", 0.9969, 0.0081, 0.6488], ["Ti", 0.3587, 0.7987, 0.8157], ["O", 0.3446, 0.1881, 0.649], ["Ti", 0.5035, 0.1747, 0.7347], ["Sc", 0.8359, 0.988, 0.6746], ["O", 0.8428, 0.1917, 0.9623], ["O", 0.1882, 0.8274, 0.9593], ["O", 0.9527, 0.4717, 0.8613], ["O", 0.2821, 0.4592, 0.7486], ["O", 0.3412, 0.6181, 0.8207], ["Sc", 0.1638, 0.1336, 0.6746], ["O", 0.7568, 0.0952, 0.6983], ["O", 0.0192, 0.4919, 0.9619], ["O", 0.6354, 0.315, 0.9594], ["O", 0.4134, 0.4261, 0.8008], ["Ti", 0.5283, 0.1002, 0.8632], ["O", 0.0504, 0.2336, 0.9117], ["Sc", 0.4558, 0.4676, 0.7284], ["O", 0.8942, 0.5184, 0.7479], ["Ti", 0.1631, 0.7977, 0.8737], ["O", 0.6932, 0.843, 0.9609], ["O", 0.0113, 0.1325, 0.6989], ["O", 0.6675, 0.3463, 0.6491], ["O", 0.997, 0.6885, 0.8974], ["Ti", 0.5071, 0.3937, 0.8783], ["O", 0.1447, 0.4957, 0.6928], ["O", 0.8497, 0.6947, 0.9581], ["Sc", 0.1666, 0.1642, 0.934], ["Ti", 0.0072, 0.3257, 0.9412], ["Sc", 0.6745, 0.1783, 0.6722], ["O", 0.3375, 0.176, 0.9596], ["O", 0.6995, 0.2239, 0.8513], ["Ti", 0.994, 0.3612, 0.8851], ["O", 0.4999, 0.0129, 0.958], ["O", 0.6261, 0.4689, 0.9133], ["O", 0.3522, 0.668, 0.6491], ["O", 0.8446, 0.3728, 0.6922], ["O", 0.8092, 0.6403, 0.6492], ["O", 0.3709, 0.2852, 0.9093], ["O", 0.527, 0.0, 0.6511], ["O", 0.7811, 0.8185, 0.7017], ["O", 0.6646, 0.1965, 0.7504], ["Sc", 0.3091, 0.4984, 0.6729], ["O", 0.9767, 0.4955, 0.6451], ["Sc", 0.675, 0.173, 0.9375], ["O", 0.6604, 0.3638, 0.8014], ["O", 0.9474, 0.523, 0.805], ["Sc", 0.3541, 0.8299, 0.7417], ["Sc", 0.4703, 0.8284, 0.6771], ["O", 0.1851, 0.1542, 0.8326], ["Sc", 0.0343, 0.6895, 0.7746], ["O", 0.3651, 0.0117, 0.7435], ["Sc", 0.7966, 0.6345, 0.8963], ["Sc", 0.9896, 0.2977, 0.6823], ["Sc", 0.8025, 0.1308, 0.741], ["Sc", 0.0009, 0.9811, 0.7386], ["O", 0.1591, 0.8493, 0.6482], ["O", 0.1049, 0.1602, 0.7606], ["O", 0.1709, 0.0147, 0.9108], ["Ti", 0.8405, 0.8465, 0.944], ["O", 0.9877, 0.3302, 0.7299], ["O", 0.6169, 0.4813, 0.6971], ["O", 0.3669, 0.1286, 0.7976], ["O", 0.533, 0.8786, 0.7208], ["O", 0.5192, 0.1974, 0.695], ["Ti", 0.4901, 0.3346, 0.673], ["Sc", 0.8117, 0.3639, 0.7762], ["Sc", 0.6597, 0.6592, 0.674], ["O", 0.1464, 0.3133, 0.9624], ["O", 0.2109, 0.7104, 0.8469], ["Sc", 0.1657, 0.9884, 0.8064], ["O", 0.4026, 0.4504, 0.8631], ["O", 0.1013, 0.3613, 0.8534], ["Ti", 0.3781, 0.5686, 0.7823], ["O", 0.3276, 0.9775, 0.8761], ["O", 0.4823, 0.4787, 0.9622], ["O", 0.1558, 0.3206, 0.6515], ["O", 0.9058, 0.2474, 0.7785], ["O", 0.339, 0.3269, 0.6944], ["Sc", 0.2561, 0.3564, 0.8326], ["O", 0.1115, 0.8974, 0.8473], ["Sc", 0.6422, 0.7941, 0.7346], ["O", 0.4842, 0.633, 0.6986], ["O", 0.8081, 0.8102, 0.9064], ["O", 0.9908, 0.6459, 0.6942], ["Sc", 0.1023, 0.5152, 0.8296]]}, "definitions": "The barrier for holes is the channel's valence edge less the insulator's, and that for electrons is the insulator's conduction edge less the channel's. By our own rule, the glass's valence edge passes over one filled level for every 20 anions, which in oxides usually puts it 0.2 to 0.7 eV under the highest, and with nitrogen can put it further. Its conduction edge passes over up to as many empty levels that are spread over fewer than ten atoms.", "run_times": ["r²SCAN and HSE06 on the channel's crystal (4 atoms): 11 s on 16 vCPUs (Intel Xeon).", "melt, quench and vibrations of the glass with PET-MAD, 6 runs (108 atoms): 1,281 to 2,616 s each on 4 vCPUs (AMD EPYC, Intel Xeon).", "r²SCAN relaxation of the glass in the DFT code, 6 runs (108 atoms): 129 to 663 s each on 16 vCPUs (AMD EPYC, Intel Xeon).", "levels of the glass in the DFT code, once with HSE06 and twice with dielectric-dependent PBE0, 6 runs (108 atoms): 391 to 522 s each on 16 vCPUs (AMD EPYC, Intel Xeon).", "melt and quench of the insulator on the channel with PET-MAD, 10 runs (285 atoms): 726 to 2,627 s each on 16 vCPUs (AMD EPYC, Intel Xeon).", "r²SCAN relaxation of the stack in the DFT code, 10 runs (375 atoms): 384 to 716 s each on 16 vCPUs (AMD EPYC, Intel Xeon)."]}